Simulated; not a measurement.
{"formula": "LiScSi2O6", "space_group": "C2/c", "property": "surface energy and band edges", "of": {"face": "(0 0 1)", "termination": "O, with 2 O at 1.04 Å beneath it as cut"}, "method": {"name": "r²SCAN on a slab", "program": "dft"}, "notes": ["The cut isn't flat, but goes round some atoms.", "The cut breaks 4.6 Li–O (2.07 Å), 4.6 Sc–O (2.10 Å) and 4.6 Si–O (1.63 Å) bonds per nm², besides 4.6 Li–O (2.79 Å) contacts, for the two new faces together.", "The slab is bare and stoichiometric. A learned potential (PET-OMat) chose its cut and starting positions, from which r²SCAN relaxed it, with its middle held.", "The remaining notes are on the crystal's structure and ground state.", "The gap in r²SCAN is typically 20 to 30% too narrow, by our tests."], "caution": "Some of these results are doubtful; see the notes after them.", "values": {"surface_energy_J_per_m2": null, "ionisation_energy_eV": null, "electron_affinity_eV": null}, "structure": {"cell": {"a": 9.783, "b": 8.986, "c": 5.359, "beta": 110.36}, "sites": [["Li", "4e", 0, 0.2545, 0.25], ["Sc", "4e", 0, 0.6065, 0.25], ["Si", "8f", 0.2002, 0.0866, 0.7225], ["O", "8f", 0.1212, 0.4159, 0.1583], ["O", "8f", 0.1279, 0.2483, 0.6499], ["O", "8f", 0.1455, 0.0102, 0.948]], "relaxed_in": "r²SCAN", "starting_structure": "a measured one from the Crystallography Open Database", "slab": {"atoms": 80, "thickness_A": 20.1, "surface_cell": {"a": 6.64, "b": 6.64, "gamma": 94.9}}}, "ground_state": {"method": "r²SCAN", "program": "dft", "energy_above_hull_meV_per_atom": 0, "magnetic_order": "none"}, "notes_on_the_results": {"notes": ["More than 3.5 Å below the face, neighbouring atoms move 0.5 Å against each other as the slab relaxes, so it may no longer be a piece of this crystal. So its figures are unreliable, and none is given as a value."], "on_the_method": {"known_error": "None applies, since it gives no value."}}, "run_times": {"this_property": ["The learned potential PET-OMat, first guess at the structure, which DFT may not use (20 atoms): 11 s on 4 vCPUs (AMD EPYC).", "The learned potential PET-OMat, screening and relaxations of candidate slabs, 3 runs (at most 128 atoms): from 4.1 min (1 face) to 13 min (15 faces) on 16 vCPUs, summing to 22 min.", "r²SCAN relaxation in a fixed cell (40 atoms, 9 k-points, cell with vacuum, 6 steps): 4 s on one H100 GPU.", "r²SCAN relaxation in a fixed cell, 5 runs (cell with vacuum): from 24 s (60 atoms, 6 k-points, 7 steps) to 42 s (80 atoms, 9 k-points, 8 steps) on 16 vCPUs (Intel Xeon), summing to 2.7 min.", "r²SCAN single point, 7 runs (cell with vacuum): from 18 s (60 atoms, 6 k-points) to 49 s (80 atoms, 16 k-points) on 16 vCPUs (Intel Xeon), summing to 3.8 min.", "r²SCAN single point, 4 runs: from 11 s (20 atoms, 4×4×4 k-mesh) to 59 s (40 atoms, 6 k-points, cell with vacuum) on 4 vCPUs (Intel Xeon), summing to 1.9 min.", "r²SCAN single point with band energies, 3 runs (cell with vacuum): from 46 s (60 atoms, 16 k-points, bands at 29 k-points) to 82 s (80 atoms, 16 k-points, bands at 20 k-points) on 16 vCPUs (Intel Xeon), summing to 3.2 min.", "r²SCAN single point with band energies, 2 runs (20 atoms, bands at 1 k-point): 8 s (30 k-points) and 9 s (36 k-points) on 4 vCPUs (Intel Xeon).", "HSE06 single point with band energies (20 atoms, 30 k-points, bands at 5 k-points): 32 s on 16 vCPUs (Intel Xeon).", "HSE06 single point, 2 runs (6 k-points, cell with vacuum): 62 s (40 atoms) and 2.9 min (60 atoms) on 16 vCPUs (Intel Xeon).", "Together these used 9.9 vCPU-hours and 4 s of an H100.", "These runs were for 3 cuts of its faces together."]}}